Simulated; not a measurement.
{"formula": "LiMgBi", "space_group": "F-43m", "property": "band gap", "method": {"name": "HSE06, without phonons or spin–orbit coupling, but for the values that name the coupling", "program": "dft", "known_error": "In our tests on 56 compounds of Tl, Pb or Bi, HSE06 without spin–orbit coupling missed the measured gap by 0.5 eV on average, and was usually too wide."}, "notes": ["The change that spin–orbit coupling makes to the gap is from HSE06 made self-consistent with it.", "The gap with the coupling is the one to compare with measurement.", "In our tests on 16 gaps under 4 eV, HSE06 with the coupling was 0.2 eV narrower than measured on average, and it can be 1 eV narrower in an ionic crystal.", "The remaining notes are on the crystal's structure and ground state.", "The ground state's two gaps alone don't show whether spin–orbit coupling has inverted the bands."], "caution": "Some of these results are doubtful; see the notes after them.", "structure": {"cell": {"a": 6.751}, "sites": [["Li", "4a", 0, 0, 0], ["Mg", "4b", 0.5, 0.5, 0.5], ["Bi", "4c", 0.25, 0.25, 0.25]], "relaxed_in": "r²SCAN+rVV10", "starting_structure": "a calculated one from the Materials Project"}, "values": {"band_gap_eV": 1.12, "gap_type": "direct", "valence_top_at": "Γ", "conduction_bottom_at": "Γ", "least_direct_gap_eV": 1.12, "band_gap_with_spin_orbit_eV": 0.48, "least_direct_gap_with_spin_orbit_eV": 0.48}, "measured": ["Measured: band gap 0.4 eV (antifluorite type)."], "ground_state": {"method": "r²SCAN+rVV10", "program": "dft", "energy_above_hull_meV_per_atom": 0, "band_gap_eV": 1.1, "band_gap_with_spin_orbit_eV": 0.53, "magnetic_order": "none"}, "notes_on_the_results": {"notes": ["In so narrow a gap the coupling may have inverted the bands, which this calculation doesn't check."]}, "run_times": {"this_property": ["HSE06 single point with band energies (3 atoms, 6×6×6 k-mesh, bands at 1 k-point): 10 s on 16 vCPUs (AMD EPYC).", "HSE06+SOC single point (3 atoms, 6×6×6 k-mesh): 24 s on 16 vCPUs (AMD EPYC).", "Together these used 9.1 vCPU-minutes."]}}